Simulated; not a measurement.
{"material": "amorphous Hf₁O₁.₇₁N₀.₁₉ on 4H-SiC", "family": "amorphous insulators on GaN and silicon carbide", "design": {"channel": "4H-SiC", "host": "Hf", "guest": null, "share": 0.2, "nitrogen": 0.1}, "what": "one cell of amorphous Hf₁O₁.₇₁N₀.₁₉", "formula": "Hf34N6O59", "method": "Quenched from the melt with the learned potential PET-MAD, which also gave the vibrations, and relaxed with its cell in r²SCAN (our DFT code). The gap with vibrations is from one snapshot, so its difference from the gap at rest is noisy. A gap is at Γ. It passes over one filled level for every 20 anions, and up to as many empty ones that are spread over fewer than ten atoms. The optical permittivity is from r²SCAN in VASP.", "check_against_measurements": {"summary": "Barriers for holes were compared with 18 photoemission values from three groups, mostly of simple oxides on GaN. A change of insulator within one group's values was 0.63 eV off, against 1.03 eV for predicting no change, but among the metal oxides alone it was hardly better than predicting no change. Barriers for electrons failed the same check (1.6 eV off, no better than no change), and oxynitrides, the interface's own dipole and the other properties are unchecked.", "properties": {"barrier for holes": {"bar": "missed, with an error in a change of 0.63 eV, where 0.5 was allowed and predicting no change gives 1.03", "least_change_taken_as_resolved": "0.65 eV"}}, "failed": {"barrier for electrons": "an error in a change of 1.63 eV, against a bar of 0.50 and 1.60 for predicting no change"}}, "known_limit": "Against 12 measured cases on GaN and SiC, ten of this method's conduction edges were within about 0.8 eV, as often high as low. MgO's was about 3 eV too low, and that of an oxide of Al and Ti 1.5 eV too high. So a change in the barrier for electrons between insulators was no better than predicting none.", "caveats": ["By our own rule, a cell is partly crystallised if its cations' strongest Bragg peak is over half a perfect crystal's. Glassy ones have 0.15 to 0.4 of it, and some lie between.", "The hybrid's gaps of these glasses can miss those of real films by about 2 eV either way. Silica's is 9.9 eV against a measured 8.9 (Afanas'ev and Stesmans, 2000), and MgO's barriers on GaN are 2.3 eV for holes and 0.1 for electrons, against a measured 1.2 and 2.8 (Supardan and colleagues, 2019)."], "quench_ps": 13.8, "partly_crystallised": false, "density_g_cm3": 9.508, "optical_permittivity_zz": 4.56, "gap_ev": {"r2scan": 3.879, "hse06": 4.824, "dielectric_dependent_pbe0": 5.314, "dielectric_dependent_pbe0_with_vibrations": 5.331}, "cations": {"Hf": {"anions_around": 6.5, "median_bond_angstrom": 2.124}}, "largest_force_left_ev_angstrom": 0.048, "structure_from_learned_potential": {"lattice_angstrom": [[10.751, 0.0, 0.0], [0.0, 10.751, 0.0], [0.0, 0.0, 10.751]], "sites_fractional": [["O", 0.4247, 0.037, 0.4552], ["Hf", 0.462, 0.1112, 0.6315], ["Hf", 0.1834, 0.2348, 0.6859], ["Hf", 0.9408, 0.5057, 0.1213], ["O", 0.6555, 0.4783, 0.7635], ["O", 0.956, 0.4339, 0.3027], ["O", 0.5603, 0.8031, 0.2731], ["Hf", 0.2304, 0.4329, 0.9521], ["Hf", 0.9272, 0.2907, 0.886], ["Hf", 0.3126, 0.9544, 0.0116], ["O", 0.0422, 0.9811, 0.2276], ["O", 0.7681, 0.5245, 0.1951], ["Hf", 0.5022, 0.7391, 0.8761], ["Hf", 0.7334, 0.8116, 0.3833], ["O", 0.1309, 0.6658, 0.4027], ["O", 0.5887, 0.0812, 0.2487], ["O", 0.88, 0.1339, 0.2921], ["O", 0.8992, 0.5453, 0.5306], ["Hf", 0.4902, 0.4264, 0.3908], ["N", 0.5614, 0.0075, 0.7545], ["Hf", 0.8096, 0.7741, 0.8744], ["Hf", 0.711, 0.1519, 0.3752], ["O", 0.3172, 0.3551, 0.7952], ["O", 0.6605, 0.3242, 0.32], ["N", 0.6298, 0.4432, 0.5366], ["O", 0.8882, 0.646, 0.7444], ["O", 0.938, 0.8818, 0.0034], ["O", 0.445, 0.8102, 0.0585], ["O", 0.8964, 0.6462, 0.9906], ["Hf", 0.2691, 0.1323, 0.3851], ["N", 0.8428, 0.9342, 0.7773], ["O", 0.7708, 0.2047, 0.8161], ["Hf", 0.4237, 0.6429, 0.1684], ["O", 0.5397, 0.2583, 0.7351], ["O", 0.8407, 0.2917, 0.4873], ["O", 0.9669, 0.1397, 0.0077], ["O", 0.0538, 0.8983, 0.5858], ["Hf", 0.2241, 0.8616, 0.6894], ["O", 0.4054, 0.272, 0.3243], ["O", 0.593, 0.8634, 0.5002], ["N", 0.5648, 0.2871, 0.0166], ["O", 0.4822, 0.0474, 0.0187], ["Hf", 0.614, 0.1403, 0.898], ["O", 0.7231, 0.0524, 0.03], ["O", 0.3948, 0.5885, 0.36], ["O", 0.1027, 0.8479, 0.8324], ["Hf", 0.9927, 0.7233, 0.5348], ["O", 0.8048, 0.9946, 0.4724], ["O", 0.1151, 0.577, 0.8858], ["Hf", 0.7784, 0.464, 0.3789], ["O", 0.7687, 0.8938, 0.2146], ["N", 0.1404, 0.659, 0.6459], ["Hf", 0.4699, 0.4413, 0.713], ["O", 0.6616, 0.8148, 0.9755], ["O", 0.1964, 0.951, 0.3966], ["O", 0.1118, 0.3903, 0.5776], ["O", 0.6537, 0.7468, 0.7451], ["O", 0.2733, 0.0458, 0.6937], ["O", 0.0687, 0.3696, 0.0529], ["Hf", 0.2708, 0.6137, 0.5141], ["O", 0.2948, 0.5679, 0.0643], ["O", 0.3465, 0.8483, 0.8429], ["O", 0.0562, 0.6555, 0.1631], ["O", 0.3762, 0.4623, 0.5525], ["O", 0.9509, 0.8154, 0.3703], ["Hf", 0.1346, 0.806, 0.2646], ["Hf", 0.1537, 0.1843, 0.1108], ["Hf", 0.6437, 0.4516, 0.0588], ["Hf", 0.071, 0.7273, 0.9858], ["O", 0.4213, 0.6047, 0.7779], ["Hf", 0.7316, 0.6039, 0.6274], ["Hf", 0.4272, 0.8612, 0.4044], ["O", 0.1875, 0.8367, 0.0814], ["Hf", 0.601, 0.9213, 0.1195], ["O", 0.8263, 0.4002, 0.9995], ["Hf", 0.7224, 0.3112, 0.6554], ["O", 0.5232, 0.4816, 0.2072], ["Hf", 0.8809, 0.0191, 0.1328], ["O", 0.0953, 0.3596, 0.8192], ["O", 0.5456, 0.5978, 0.0012], ["Hf", 0.7055, 0.9359, 0.6482], ["N", 0.3002, 0.0782, 0.1853], ["O", 0.8065, 0.7773, 0.5633], ["O", 0.1365, 0.2469, 0.2945], ["O", 0.8821, 0.3903, 0.726], ["O", 0.7018, 0.6315, 0.4152], ["O", 0.0229, 0.1537, 0.7529], ["Hf", 0.0219, 0.3162, 0.4323], ["O", 0.3197, 0.7815, 0.2699], ["O", 0.0895, 0.1499, 0.5037], ["O", 0.1834, 0.0725, 0.9521], ["Hf", 0.4542, 0.2022, 0.1516], ["Hf", 0.0306, 0.5153, 0.7192], ["Hf", 0.9993, 0.0024, 0.8554], ["O", 0.6416, 0.1501, 0.553], ["O", 0.3207, 0.2274, 0.5544], ["O", 0.2986, 0.2929, 0.0624], ["O", 0.3468, 0.7809, 0.5557], ["Hf", 0.9962, 0.0004, 0.423]]}, "structure_after_r2scan": {"lattice_angstrom": [[10.863, -0.193, -0.225], [-0.193, 10.727, -0.337], [-0.225, -0.337, 10.655]], "sites_fractional": [["O", 0.4242, 0.0218, 0.4529], ["Hf", 0.4548, 0.1031, 0.6342], ["Hf", 0.1778, 0.2315, 0.6781], ["Hf", 0.9393, 0.5047, 0.1217], ["O", 0.6516, 0.4739, 0.7742], ["O", 0.9524, 0.4243, 0.2971], ["O", 0.5676, 0.7976, 0.2679], ["Hf", 0.2307, 0.4363, 0.9495], ["Hf", 0.9335, 0.2879, 0.8838], ["Hf", 0.3111, 0.9555, 0.0183], ["O", 0.0304, 0.9642, 0.2346], ["O", 0.7715, 0.5283, 0.1955], ["Hf", 0.4993, 0.7427, 0.8722], ["Hf", 0.7392, 0.8036, 0.3795], ["O", 0.1377, 0.6697, 0.4024], ["O", 0.5836, 0.0862, 0.2531], ["O", 0.8917, 0.1416, 0.3054], ["O", 0.8975, 0.5439, 0.53], ["Hf", 0.4962, 0.4451, 0.39], ["N", 0.561, 0.0029, 0.751], ["Hf", 0.8018, 0.7748, 0.8774], ["Hf", 0.7169, 0.1524, 0.3823], ["O", 0.3171, 0.3602, 0.7919], ["O", 0.6574, 0.3198, 0.3136], ["N", 0.6257, 0.4409, 0.5428], ["O", 0.8876, 0.6466, 0.7477], ["O", 0.9358, 0.8833, 0.0024], ["O", 0.4435, 0.8156, 0.0587], ["O", 0.8864, 0.6456, 0.9944], ["Hf", 0.2786, 0.1289, 0.3779], ["N", 0.8385, 0.9307, 0.7828], ["O", 0.7699, 0.1982, 0.813], ["Hf", 0.4342, 0.6509, 0.1668], ["O", 0.5357, 0.2563, 0.735], ["O", 0.8315, 0.2956, 0.4874], ["O", 0.9719, 0.1406, 0.0121], ["O", 0.0544, 0.8982, 0.5894], ["Hf", 0.223, 0.8615, 0.6953], ["O", 0.4091, 0.2812, 0.3293], ["O", 0.6039, 0.8514, 0.503], ["N", 0.5686, 0.2903, 0.0159], ["O", 0.4836, 0.0517, 0.019], ["Hf", 0.6179, 0.1371, 0.9026], ["O", 0.7241, 0.0599, 0.0393], ["O", 0.4141, 0.6182, 0.3737], ["O", 0.1012, 0.8451, 0.8351], ["Hf", 0.9928, 0.7199, 0.5322], ["O", 0.8072, 0.9925, 0.4708], ["O", 0.1135, 0.5772, 0.8836], ["Hf", 0.7802, 0.4595, 0.3744], ["O", 0.7676, 0.9079, 0.222], ["N", 0.1397, 0.6595, 0.6465], ["Hf", 0.4669, 0.4364, 0.7042], ["O", 0.658, 0.8229, 0.9755], ["O", 0.1891, 0.9558, 0.3991], ["O", 0.104, 0.3877, 0.5694], ["O", 0.6493, 0.7368, 0.7456], ["O", 0.2741, 0.0498, 0.6977], ["O", 0.0701, 0.3725, 0.0456], ["Hf", 0.2686, 0.612, 0.5206], ["O", 0.2959, 0.5754, 0.0646], ["O", 0.3473, 0.85, 0.8428], ["O", 0.061, 0.6524, 0.1569], ["O", 0.3734, 0.4603, 0.5374], ["O", 0.9433, 0.7995, 0.3683], ["Hf", 0.1402, 0.8045, 0.2653], ["Hf", 0.1625, 0.194, 0.1047], ["Hf", 0.6452, 0.4606, 0.0476], ["Hf", 0.0606, 0.7273, 0.9819], ["O", 0.4187, 0.6047, 0.7619], ["Hf", 0.7301, 0.6079, 0.6269], ["Hf", 0.4373, 0.8378, 0.4138], ["O", 0.1828, 0.8399, 0.0825], ["Hf", 0.5997, 0.9298, 0.1249], ["O", 0.8262, 0.3949, 0.9967], ["Hf", 0.715, 0.3125, 0.6645], ["O", 0.5235, 0.4864, 0.2013], ["Hf", 0.8847, 0.022, 0.1345], ["O", 0.0955, 0.3594, 0.8098], ["O", 0.5412, 0.6041, 0.9983], ["Hf", 0.7096, 0.9508, 0.6456], ["N", 0.3048, 0.0864, 0.1813], ["O", 0.8103, 0.7754, 0.5634], ["O", 0.1395, 0.238, 0.2948], ["O", 0.8794, 0.389, 0.7319], ["O", 0.6938, 0.6199, 0.4141], ["O", 0.022, 0.1476, 0.7565], ["Hf", 0.011, 0.299, 0.4185], ["O", 0.3237, 0.7898, 0.2642], ["O", 0.0801, 0.1497, 0.5107], ["O", 0.1848, 0.0696, 0.9522], ["Hf", 0.4636, 0.215, 0.1542], ["Hf", 0.0271, 0.5122, 0.7122], ["Hf", 0.0018, 0.9996, 0.8566], ["O", 0.6456, 0.1413, 0.5562], ["O", 0.3206, 0.222, 0.5552], ["O", 0.3034, 0.3031, 0.0618], ["O", 0.3438, 0.7854, 0.5653], ["Hf", 0.9971, 0.9923, 0.4272]]}, "run_times": ["r²SCAN and HSE06 on the channel's crystal in our DFT code (8 atoms): 8 s on 16 vCPUs (Intel Xeon).", "melt, quench and vibrations of the glass with PET-MAD, 6 runs (99 atoms): 1,754 to 2,446 s each on 4 vCPUs (AMD EPYC).", "r²SCAN relaxation of the glass in our DFT code, 6 runs (99 atoms): 129 to 827 s each on 16 vCPUs (AMD EPYC, Intel Xeon).", "levels of the glass in our DFT code, once with HSE06 and twice with dielectric-dependent PBE0, 6 runs (99 atoms): 423 to 873 s each on 16 vCPUs (AMD EPYC, Intel Xeon).", "melt and quench of the insulator on the channel with PET-MAD, 10 runs (275 atoms): 788 to 2,543 s each on 16 vCPUs (AMD EPYC, Intel Xeon).", "r²SCAN relaxation of the stack in our DFT code, 10 runs (371 atoms): 254 to 537 s each on 16 vCPUs (AMD EPYC, Intel Xeon)."]}